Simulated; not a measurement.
{"formula": "FeCl3", "space_group": "R-3", "property": "surface energy and band edges", "of": {"face": "(0 0 0 1)", "termination": "3 Cl, with 2 Fe at 1.37 Å beneath it as cut"}, "method": {"name": "r²SCAN+U+rVV10 (U = 2.5 eV on Fe) on a slab, with HSE06 for the band edges that are marked so", "program": "dft", "known_error": "Magnets with a gap are untested, and on ten faces of other crystals ionisation energies were on average 0.8 eV too low in r²SCAN and 0.4 eV off in HSE06, and up to 1.7 and 1.1 too low. No slab in those tests had a U."}, "notes": ["The slab was started in the crystal's magnetic order, and no other was tried at the face.", "Layers, chains or molecules can stay where the learned potential left them, with forces under the limit, so the outer atoms' moves are unsure.", "The moments are sizes, for each element's outermost atoms, however deep those lie. Each is within a sphere whose radius is about 0.4 of its atom's shortest bond, so a change in that bond at the face changes the value by that alone.", "The cut breaks no bond between nearest neighbours.", "With a U, the d or f electrons at a face may have several states, and no other was sought.", "The slab is bare and stoichiometric. A learned potential (PET-OMat) chose its cut and starting positions, from which r²SCAN+U+rVV10 relaxed it, with its middle held. A reconstruction may have been missed.", "The remaining notes are on the crystal's structure and ground state.", "In our tests on five chlorides and bromides, the gap in r²SCAN with a U was up to 1.5 eV too narrow.", "r²SCAN+U+rVV10 can choose the wrong magnetic order, or give one to a crystal that really has none."], "values": {"surface_energy_J_per_m2": 0.11, "cleavage_energy_meV_per_A2": 13.6, "ionisation_energy_eV": 8.04, "electron_affinity_eV": 5.87, "ionisation_energy_hse06_eV": 8.6, "electron_affinity_hse06_eV": 5.74, "gap_at_face_eV": 2.17, "tensile_surface_stress_averaged_over_directions_N_per_m": 0.0, "outer_atoms_move_out_from_slab_middle_A": {"Cl": 0.01}, "moment_within_spheres_of_topmost_atoms_μB": {"Fe": 4.06}, "their_moment_within_spheres_in_the_crystal_μB": {"Fe": 4.06}}, "structure": {"cell": {"a": 6.071, "c": 17.353}, "sites": [["Fe", "6c", 0, 0, 0.1665], ["Cl", "18f", 0.0006, 0.3556, 0.4212]], "relaxed_in": "r²SCAN+U+rVV10 (U = 2.5 eV on Fe)", "starting_structure": "a measured one from the Crystallography Open Database", "slab": {"atoms": 32, "thickness_A": 23.1, "surface_cell": {"a": 6.07, "b": 6.07, "gamma": 120.0}}}, "ground_state": {"method": "r²SCAN+U+rVV10", "program": "dft", "energy_above_hull_meV_per_atom": 0, "magnetic_order": "antiferromagnetic"}, "run_times": {"this_property": ["The learned potential PET-OMat, first guess at the structure, which DFT may not use (16 atoms): 11 s on 4 vCPUs (AMD EPYC).", "The learned potential PET-OMat, screening and relaxations of candidate slabs, 4 runs: from 28 s (at most 96 atoms, 1 face) to 7.2 min (at most 96 atoms, 12 faces) on 16 vCPUs (AMD EPYC), summing to 12 min.", "r²SCAN+U+rVV10 relaxation in a fixed cell, 10 runs (spin-polarised, cell with vacuum): from 16 s (16 atoms, 9 k-points, 4 steps) to 2.8 min (128 atoms, 3 k-points, 4 steps) on 16 vCPUs (AMD EPYC), summing to 14 min.", "r²SCAN+U+rVV10 single point, 16 runs (spin-polarised): from 9 s (16 atoms, 44 k-points) to 2.7 min (128 atoms, 4 k-points, cell with vacuum) on 16 vCPUs (AMD EPYC), summing to 16 min.", "r²SCAN+U+rVV10 single point, 2 runs (16 atoms, spin-polarised, cell with vacuum): 16 s (4 k-points) and 29 s (16 k-points) on 4 vCPUs (AMD EPYC).", "r²SCAN+U+rVV10 single point with band energies, 5 runs (spin-polarised, cell with vacuum): from 28 s (32 atoms, 16 k-points, bands at 8 k-points) to 7.4 min (128 atoms, 4 k-points, bands at 11 k-points) on 16 vCPUs (AMD EPYC), summing to 20 min.", "r²SCAN+U+rVV10 single point with band energies (16 atoms, 25 k-points, bands at 1 k-point, spin-polarised): 14 s on 4 vCPUs (AMD EPYC).", "HSE06 single point with band energies (16 atoms, 25 k-points, bands at 3 k-points, spin-polarised): 43 s on 16 vCPUs (AMD EPYC).", "HSE06 single point, 5 runs (spin-polarised, cell with vacuum): from 26 s (16 atoms, 4 k-points) to 6.1 min (80 atoms, 2 k-points) on 16 vCPUs (AMD EPYC), summing to 18 min.", "Together these used 22 vCPU-hours.", "These runs were for 5 cuts of its faces together."]}}